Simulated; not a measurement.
{"formula": "YbSeO4", "space_group": "Cmcm", "property": "orbital make-up of the electronic states", "method": {"name": "r²SCAN, with Löwdin's projections of the states", "program": "our DFT code", "known_error": "In our tests on 61 crystals, our DFT code and VASP agreed within 0.05 eV on a centre and 1 point on a share nine times in ten, but another choice of orbitals often changes a share by 10 to 60% of itself, and typically moves a centre by 0.1 eV, or by 0.3 for an early metal's d and 0.7 for a metal's p."}, "notes": ["Our DFT code projects the states on free atoms' orbitals, made orthogonal by Löwdin's method, and our own script averages over energy, so counts and shares are approximate.", "A shell's centre is the mean energy of the middle 80% of its filled states, over all its element's atoms, and its marks are the means around their 10% and 90% points. Its count includes its share of the bonds, so a formally empty shell has one too.", "Energies are from the Fermi level, and states are counted down to −12 eV. A shell may have gaps between its marks, so its centre is a mean and needn't be a level. Weight in a distant band can pull a mark far out, and the centre too.", "Densities of states are of both spins, and are converged to about 5%, except beside narrow peaks and in dips. Those at the Fermi level are averaged over about 0.1 eV, so beside a steep edge they take in its tail.", "Most metals' empty p shells aren't projected on, so their neighbours' counts and shares take in part of that weight.", "The d shell of Yb is wide enough to take in part of the neighbours' states, so its weight in the filled states and at the Fermi level can be too high.", "These states are calculated without spin–orbit coupling, which would split Se 4p and Yb 4f.", "The remaining notes are on the crystal's structure and ground state.", "r²SCAN binds trivalent Yb too weakly, by about 0.6 eV for each Yb atom beyond its usual error, and divalent YbCl₂ by 0.4, in our tests against measurement."], "caution": "Some of these results are doubtful; see the notes after them.", "structure": {"cell": {"a": 7.212, "b": 6.43, "c": 7.187}, "sites": [["Yb", "4c", 0, 0.1338, 0.25], ["Se", "4c", 0, 0.6407, 0.25], ["O", "8f", 0, 0.1953, 0.5687], ["O", "8g", 0.1839, 0.4824, 0.25]], "relaxed_in": "r²SCAN", "starting_structure": "a calculated one from the Open Quantum Materials Database"}, "values": {"filled_shells": {"Yb 5d": {"electrons_per_atom": 0.8, "centre_eV": -7.05, "lower_mark_eV": -10.0, "upper_mark_eV": -5.0}, "Yb 4f": {"electrons_per_atom": 13.8, "centre_eV": -0.07, "lower_mark_eV": -0.1, "upper_mark_eV": 0.0}, "Se 4p": {"electrons_per_atom": 1.5, "centre_eV": -9.66, "lower_mark_eV": -10.1, "upper_mark_eV": -8.3}, "O 2p": {"electrons_per_atom": 4.7, "centre_eV": -6.42, "lower_mark_eV": -9.7, "upper_mark_eV": -4.9}}, "states_at_the_fermi_level_per_eV_per_atom": 0.5, "mean_states_per_eV_per_atom_in_ranges_from_the_fermi_level": {"−1.5 to 0 eV": 1.56, "−0.3 to 0 eV": 7.76, "0 to 0.3 eV": 0.079, "0 to 1.5 eV": 0.22}, "shares_at_the_fermi_level_percent": {"Yb 4f": 99, "O 2p": 1}, "states_at_the_fermi_level_per_eV_per_atom_of_its_element": {"Yb 5d": 0.004, "Yb 4f": 2.98, "Se 4p": 0.002, "O 2p": 0.005}}, "ground_state": {"method": "r²SCAN", "program": "our DFT code", "energy_above_hull_meV_per_atom": 186, "magnetic_order": "none"}, "notes_on_the_results": {"notes": ["What a shell has below the lowest energy that is counted, as in the 2s bands of N, O and F, is left out, so its count can be short. That limit may run through a band here, so the marks and centres of Se 4p may depend on it.", "Averaged over about 0.1 eV, the curve that gives the ranges' means has 7.837 at its own Fermi level, so the figures at the Fermi level depend much on how the states are smeared and sampled.", "Within 1.5 eV of the Fermi level the density of states, per eV and atom and averaged over about 0.1 eV, is highest (10.71) at −0.05 eV. It stays above half of that from −0.18 to +0.03 eV. Unaveraged, it is under 0.002, as in a gap or a very light band, from about −4.46 to −0.46 eV.", "The remaining notes are on the crystal's structure and ground state.", "Another structure of this formula, one built by analogy with a form of CaSeO₄, in space group Cmce, lies 61 meV per atom below the crystal.", "r²SCAN puts ytterbium's filled 4f states too high, which often closes a gap. In that functional the crystal's electrons nearly fill whole bands, so the real one may well be a semiconductor."]}, "run_times": {"this_property": ["Our DFT code, r²SCAN single point with density of states (12 atoms, 320 k-points, 1,764-point k-mesh for the density of states): 31 s on 16 vCPUs (Intel Xeon)."]}}